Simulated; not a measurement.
{"formula": "Rb2FeCl4", "space_group": "I4/mmm", "property": "magnetic ground state among collinear orders", "method": {"name": "r²SCAN+U+rVV10 (U = 2.5 eV on Fe)", "program": "dft", "known_error": "On oxides and halides with a U in our tests, it told rightly whether a magnet has a net moment or is an antiferromagnet in 158 of 184, missed measured ordered moments by 0.3 μB on average, and gave an order to 10 of 11 that really have none. Its competing phases and elements may have used any of our builds. Put on one zero, their energies agreed within 0.13 meV per atom in nine of ten, but about one magnetic run in fifty ended in another state."}, "notes": ["The moments are spins alone, and a site's is that within a sphere whose radius is about 0.4 of its atom's shortest bond.", "A label such as Cl2 counts that element's sites, in the structure's order.", "In our tests on five chlorides and bromides, the gap in r²SCAN with a U was up to 1.5 eV too narrow."], "caution": "Some of these results are doubtful; see the notes after them.", "values": {"magnetic_order": "antiferromagnetic", "kind_of_order_is_decided_in_this_method": true, "net_moment_μB_per_formula_unit": 0.0, "site_moments_μB": {"Fe": [3.59, -3.59], "Cl2": [0.03, -0.03]}, "list_of_orders": [{"order": "the ground state's order (spins opposed in all of the Fe–Fe pairs at 4.99 Å and half at 8.67 Å)", "energy_meV_per_magnetic_atom": -44}, {"order": "spins opposed in half of the Fe–Fe pairs at 4.99 Å and half at 8.67 Å", "energy_meV_per_magnetic_atom": -23}, {"order": "spins opposed in none of the Fe–Fe pairs at 4.99 Å and all at 8.67 Å", "energy_meV_per_magnetic_atom": -0.1}, {"order": "parallel spins", "energy_meV_per_magnetic_atom": 0}]}, "structure": {"cell": {"a": 4.991, "c": 15.836}, "sites": [["Rb", "4e", 0, 0, 0.3602], ["Fe", "2a", 0, 0, 0], ["Cl", "4c", 0, 0.5, 0], ["Cl", "4e", 0, 0, 0.1553]], "relaxed_in": "r²SCAN+U+rVV10 (U = 2.5 eV on Fe)", "starting_structure": "a calculated one from the Alexandria database"}, "ground_state": {"method": "r²SCAN+U+rVV10", "program": "dft", "energy_above_hull_meV_per_atom": 0}, "notes_on_the_results": {"notes": ["By their coarse meshes of k-points, the list's energies can be several meV off.", "Only estimates put some other structures of this formula higher, so one may still be lower. They rest on stored DFT results in the DFT code's r²SCAN+U, shifted by a fit to the scale of the DFT code's r²SCAN+U+rVV10. Only the shift depends on structures that a learned potential relaxed.", "Spins are opposed in all of the Fe–Fe pairs at 4.99 Å and in none at 7.06 Å. The spins form alternating (110) layers, 3.5 Å apart. The pairs that Cl bridges at over 140° are Fe–Cl–Fe at 4.99 Å (180°), all opposed.", "This is the lowest state found from six collinear starts. The list's distances and energies, per Fe, are from rougher runs with fewer k-points, on the structure relaxed from parallel spins. With the full k-points, and relaxed only where that promised a gain, this state lies 44 meV per Fe below parallel spins. Relaxing this order promised next to no gain, so its structure is the one to which the parallel start relaxed. The list leaves out the state without moments, which lies at +2306.", "The electrons with a U may settle in several states, and this is the lowest that a search found in this cell."]}}